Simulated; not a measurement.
{"formula": "CeNiC2", "space_group": "Amm2", "property": "the elastic constants, and the bulk, shear and Young's moduli", "method": {"name": "small strains, starting from the crystal as relaxed in BLYP", "program": "our DFT code", "run_in": "BLYP", "as_run": ["Our DFT code strained the relaxed crystal, in BLYP."], "by_quantity": ["bulk modulus: BLYP, Hill's mean"], "in_general": "The cell is strained slightly along each independent direction, its atoms are relaxed, and the elastic constants are read from the stresses, in the ground state's own method and magnetic order. The moduli are Hill's means for a dense polycrystal at 0 K. They say how a perfect crystal gives at first, and nothing of when it yields or breaks. Our DFT code, VASP or ABINIT gives the forces and stresses, and our own scripts fit the constants to them. Outside our DFT code they also relax the atoms, and they correct VASP's stress for its cutoff."}, "notes": ["Our DFT code strained the relaxed crystal, in BLYP."], "structure": {"cell": {"a": 3.94, "b": 4.585, "c": 6.163}, "sites": [["Ce", "2a", 0, 0, 0], ["Ni", "2b", 0.5, 0, 0.3903], ["C", "4e", 0.5, 0.1494, 0.7034]], "relaxed_in": "BLYP", "starting_structure": "a calculated one from the Materials Project"}, "values": {"bulk_modulus_in_GPa": 115, "shear_modulus_in_GPa": 65, "Young's_modulus_in_GPa": 165}, "notes_on_the_results": {"notes": ["Elastic constants in GPa (atoms relaxed under strains of about 2%, x along a and y in the plane of a and b): C₁₁ = 159, C₁₂ = 50.8, C₁₃ = 66.3, C₂₂ = 274, C₂₃ = 105, C₃₃ = 199, C₄₄ = 88.8, C₅₅ = 56.4, C₆₆ = 54.3.", "A polycrystal, by Hill's mean: bulk modulus 115 GPa, shear modulus 65.2 GPa, Young's modulus 165 GPa, Poisson's ratio 0.26."]}, "run_times": {"this_calculation": ["Our DFT code, BLYP relaxation in a fixed cell for the elastic constants, 7 runs (8 atoms, 15×15×15 k-mesh, spin-polarised): from 4.1 min (4 steps) to 33 min (6 steps) on 16 vCPUs, summing to 1.9 h."]}}